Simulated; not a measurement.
{"formula": "SrLaReN4", "space_group": "P2_1/m", "property": "Bader charges", "method": {"name": "r²SCAN, with Bader's analysis of the density", "program": "our DFT code", "known_error": "In our tests on over 100 crystals, our DFT code's and VASP's mean charges of an element differed by 0.01 e in the median, and by about 0.3 e at most, in perchlorates, where our DFT code's match a calculation with all the electrons."}, "notes": ["Sites are numbered by element in the order of the structure's list, and are given only where an element's atoms differ by 0.05 e or more.", "A Bader charge is not an oxidation state: in a salt it's usually smaller, and in an alloy it also counts how the atoms share the space.", "Our own script averages the atoms' charges, and gives any maximum of the density on a bond between two like atoms of a non-metal or metalloid to those atoms.", "The values leave out spin–orbit coupling.", "The remaining notes are on the crystal's structure and ground state.", "The gap in r²SCAN is typically 20 to 30% too narrow, by our tests."], "values": {"mean_charges_e": {"Sr": 1.59, "La": 1.95, "Re": 2.16, "N": -1.43}, "charges_of_unlike_sites_e": {"N1": -1.37, "N2": -1.46, "N3": -1.44}, "mean_basin_volumes_Å3": {"Sr": 18.7, "La": 19.5, "Re": 12.3, "N": 18.1}}, "structure": {"cell": {"a": 6.115, "b": 5.893, "c": 7.146, "beta": 107.37}, "sites": [["Sr", "2e", 0.2105, 0.25, 0.4273], ["La", "2e", 0.2886, 0.25, 0.9527], ["Re", "2e", 0.744, 0.25, 0.8058], ["N", "2e", 0.9204, 0.25, 0.0571], ["N", "2e", 0.9388, 0.25, 0.6576], ["N", "4f", 0.4469, 0.5069, 0.2341]], "relaxed_in": "r²SCAN", "starting_structure": "a calculated one from the Alexandria database"}, "ground_state": {"method": "r²SCAN", "program": "our DFT code", "energy_above_hull_meV_per_atom": 0, "magnetic_order": "none"}, "run_times": {"this_property": ["Our DFT code, r²SCAN single point with Bader charges (14 atoms, 160 k-points): 43 s on 4 vCPUs (Intel Xeon)."]}}